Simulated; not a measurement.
{"series": "dissociative adsorption, as the site changes (reaction: Si₂H₆(g) → Si₂H₅* + H*; crystal: Si; face: (110); cover of the other sites: H)", "what_changes": "the site", "about": "These values are gathered from the members' own records, and the series may have further members that aren't given here. A pair of members is compared in the methods that have both. The methods disagree on it if two put it in opposite orders, each by more than any stated margin, and it's otherwise too close to tell if one is within that margin. Signs are counted likewise. A percentage is null where the mean size is within the margin. Agreement between methods doesn't show that they're right.", "quantities": [{"quantity": "the barrier from the lowest earlier minimum on the surface to the saddle, in eV", "methods_and_checks": [{"for": ["at two bonded surface atoms (bare Si and bare Si)"], "about": "Plane-wave PAW DFT on slabs in the DFT code, with no zero-point terms. A learned potential proposed the structures, r²SCAN+rVV10 converged them, and any other method is a single point on those. This sort of step missed our check against measurements. Against 3 measured activation energies of hydrides' and HCl's sticking on Si(001) and Ge(001), with zero-point terms added and the lowest of our mechanisms for each, r²SCAN+rVV10 was off by 0.33 eV on average (98% of their mean size), and too low in each. On the same structures the error was 0.26 eV (77%) in HSE06-D3(BJ), 0.21 eV (62%) in rev-vdW-DF2, 0.19 eV (57%) in RPBE. An apparent activation energy of sticking is only a rough measure of the saddle's energy from the gas. RPBE has no dispersion term, so can put a state that dispersion binds, as it does a large adsorbed molecule, far too high. The methods' agreement is therefore also counted without it. A value “on a cluster” is a hybrid's on the slab, corrected to the named method on a cluster that is cut from it, and so isn't independent of that hybrid's."}, {"for": ["at two top atoms that face each other across a trough (bare Si and bare Si)"], "about": "Plane-wave PAW DFT on slabs in the DFT code, with no zero-point terms. A learned potential proposed the structures, r²SCAN+rVV10 converged them, and any other method is a single point on those. This sort of step missed our check against measurements. Against 3 measured activation energies of hydrides' and HCl's sticking on Si(001) and Ge(001), with zero-point terms added and the lowest of our mechanisms for each, r²SCAN+rVV10 was off by 0.33 eV on average (98% of their mean size), and too low in each. On the same structures the error was 0.26 eV (77%) in HSE06-D3(BJ), 0.21 eV (62%) in rev-vdW-DF2, 0.19 eV (57%) in RPBE. An apparent activation energy of sticking is only a rough measure of the saddle's energy from the gas. RPBE has no dispersion term, so can put a state that dispersion binds, as it does a large adsorbed molecule, far too high. The methods' agreement is therefore also counted without it."}], "members": [{"member": "at two bonded surface atoms (bare Si and bare Si)", "r²SCAN+rVV10": 0.3, "CCSD(T) on a cluster": 0.4, "HSE06-D3(BJ)": 0.29, "rev-vdW-DF2": 0.35, "RPBE": 0.29, "ωB97M-V on a cluster": 0.41}, {"member": "at two top atoms that face each other across a trough (bare Si and bare Si)", "note": "Its own record lists a doubt.", "r²SCAN+rVV10": 0.15, "HSE06-D3(BJ)": 0.1, "rev-vdW-DF2": 0.04, "RPBE": 0.28}], "agreement": {"margin": 0.03, "all methods but CCSD(T) on a cluster and RPBE and ωB97M-V on a cluster": {"on_each_member's_sign": {"agree": 2, "disagree": 0}, "on_each_pair's_order": {"agree": 1, "disagree": 0}}, "all methods": {"on_each_member's_sign": {"agree": 2, "disagree": 0}, "on_each_pair's_order": {"agree": 0, "disagree": 0, "too_close_to_tell": 1}}, "HSE06-D3(BJ) against r²SCAN+rVV10": {"on_each_member's_sign": {"agree": 2, "disagree": 0}, "on_each_pair's_order": {"agree": 1, "disagree": 0}, "mean_difference": -0.03, "mean_absolute_difference_as_percent_of_the_mean_size": 13.3, "mean_absolute_difference_in_changes_between_members_as_percent_of_their_mean_size": 26.7}, "rev-vdW-DF2 against r²SCAN+rVV10": {"on_each_member's_sign": {"agree": 2, "disagree": 0}, "on_each_pair's_order": {"agree": 1, "disagree": 0}, "mean_difference": -0.03, "mean_absolute_difference_as_percent_of_the_mean_size": 35.6, "mean_absolute_difference_in_changes_between_members_as_percent_of_their_mean_size": 106.7}, "RPBE against r²SCAN+rVV10": {"on_each_member's_sign": {"agree": 2, "disagree": 0}, "on_each_pair's_order": {"agree": 0, "disagree": 0, "too_close_to_tell": 1}, "mean_difference": 0.06, "mean_absolute_difference_as_percent_of_the_mean_size": 31.1, "mean_absolute_difference_in_changes_between_members_as_percent_of_their_mean_size": 93.3}}}, {"quantity": "the largest rise on the whole way from the reactants to the products, any desorption included, in eV", "methods_and_checks": [{"for": ["at two bonded surface atoms (bare Si and bare Si)"], "about": "Plane-wave PAW DFT on slabs in the DFT code, with no zero-point terms. A learned potential proposed the structures, r²SCAN+rVV10 converged them, and any other method is a single point on those. This sort of step missed our check against measurements. Against 3 measured activation energies of hydrides' and HCl's sticking on Si(001) and Ge(001), with zero-point terms added and the lowest of our mechanisms for each, r²SCAN+rVV10 was off by 0.33 eV on average (98% of their mean size), and too low in each. On the same structures the error was 0.26 eV (77%) in HSE06-D3(BJ), 0.21 eV (62%) in rev-vdW-DF2, 0.19 eV (57%) in RPBE. An apparent activation energy of sticking is only a rough measure of the saddle's energy from the gas. RPBE has no dispersion term, so can put a state that dispersion binds, as it does a large adsorbed molecule, far too high. The methods' agreement is therefore also counted without it. A value “on a cluster” is a hybrid's on the slab, corrected to the named method on a cluster that is cut from it, and so isn't independent of that hybrid's."}, {"for": ["at two top atoms that face each other across a trough (bare Si and bare Si)"], "about": "Plane-wave PAW DFT on slabs in the DFT code, with no zero-point terms. A learned potential proposed the structures, r²SCAN+rVV10 converged them, and any other method is a single point on those. This sort of step missed our check against measurements. Against 3 measured activation energies of hydrides' and HCl's sticking on Si(001) and Ge(001), with zero-point terms added and the lowest of our mechanisms for each, r²SCAN+rVV10 was off by 0.33 eV on average (98% of their mean size), and too low in each. On the same structures the error was 0.26 eV (77%) in HSE06-D3(BJ), 0.21 eV (62%) in rev-vdW-DF2, 0.19 eV (57%) in RPBE. An apparent activation energy of sticking is only a rough measure of the saddle's energy from the gas. RPBE has no dispersion term, so can put a state that dispersion binds, as it does a large adsorbed molecule, far too high. The methods' agreement is therefore also counted without it."}], "members": [{"member": "at two bonded surface atoms (bare Si and bare Si)", "r²SCAN+rVV10": 0.3, "CCSD(T) on a cluster": 0.4, "HSE06-D3(BJ)": 0.29, "rev-vdW-DF2": 0.35, "RPBE": 0.47, "ωB97M-V on a cluster": 0.41}, {"member": "at two top atoms that face each other across a trough (bare Si and bare Si)", "note": "Its own record lists a doubt.", "r²SCAN+rVV10": 0.15, "HSE06-D3(BJ)": 0.1, "rev-vdW-DF2": 0.04, "RPBE": 0.45}], "agreement": {"margin": 0.03, "all methods but CCSD(T) on a cluster and RPBE and ωB97M-V on a cluster": {"on_each_member's_sign": {"agree": 2, "disagree": 0}, "on_each_pair's_order": {"agree": 1, "disagree": 0}}, "all methods": {"on_each_member's_sign": {"agree": 2, "disagree": 0}, "on_each_pair's_order": {"agree": 0, "disagree": 0, "too_close_to_tell": 1}}, "HSE06-D3(BJ) against r²SCAN+rVV10": {"on_each_member's_sign": {"agree": 2, "disagree": 0}, "on_each_pair's_order": {"agree": 1, "disagree": 0}, "mean_difference": -0.03, "mean_absolute_difference_as_percent_of_the_mean_size": 13.3, "mean_absolute_difference_in_changes_between_members_as_percent_of_their_mean_size": 26.7}, "rev-vdW-DF2 against r²SCAN+rVV10": {"on_each_member's_sign": {"agree": 2, "disagree": 0}, "on_each_pair's_order": {"agree": 1, "disagree": 0}, "mean_difference": -0.03, "mean_absolute_difference_as_percent_of_the_mean_size": 35.6, "mean_absolute_difference_in_changes_between_members_as_percent_of_their_mean_size": 106.7}, "RPBE against r²SCAN+rVV10": {"on_each_member's_sign": {"agree": 2, "disagree": 0}, "on_each_pair's_order": {"agree": 0, "disagree": 0, "too_close_to_tell": 1}, "mean_difference": 0.235, "mean_absolute_difference_as_percent_of_the_mean_size": 104.4, "mean_absolute_difference_in_changes_between_members_as_percent_of_their_mean_size": 86.7}}}, {"quantity": "the saddle's energy from the gas, in eV", "methods_and_checks": [{"for": ["at two bonded surface atoms (bare Si and bare Si)"], "about": "Plane-wave PAW DFT on slabs in the DFT code, with no zero-point terms. A learned potential proposed the structures, r²SCAN+rVV10 converged them, and any other method is a single point on those. This sort of step missed our check against measurements. Against 3 measured activation energies of hydrides' and HCl's sticking on Si(001) and Ge(001), with zero-point terms added and the lowest of our mechanisms for each, r²SCAN+rVV10 was off by 0.33 eV on average (98% of their mean size), and too low in each. On the same structures the error was 0.26 eV (77%) in HSE06-D3(BJ), 0.21 eV (62%) in rev-vdW-DF2, 0.19 eV (57%) in RPBE. An apparent activation energy of sticking is only a rough measure of the saddle's energy from the gas. RPBE has no dispersion term, so can put a state that dispersion binds, as it does a large adsorbed molecule, far too high. The methods' agreement is therefore also counted without it. A value “on a cluster” is a hybrid's on the slab, corrected to the named method on a cluster that is cut from it, and so isn't independent of that hybrid's."}, {"for": ["at two top atoms that face each other across a trough (bare Si and bare Si)"], "about": "Plane-wave PAW DFT on slabs in the DFT code, with no zero-point terms. A learned potential proposed the structures, r²SCAN+rVV10 converged them, and any other method is a single point on those. This sort of step missed our check against measurements. Against 3 measured activation energies of hydrides' and HCl's sticking on Si(001) and Ge(001), with zero-point terms added and the lowest of our mechanisms for each, r²SCAN+rVV10 was off by 0.33 eV on average (98% of their mean size), and too low in each. On the same structures the error was 0.26 eV (77%) in HSE06-D3(BJ), 0.21 eV (62%) in rev-vdW-DF2, 0.19 eV (57%) in RPBE. An apparent activation energy of sticking is only a rough measure of the saddle's energy from the gas. RPBE has no dispersion term, so can put a state that dispersion binds, as it does a large adsorbed molecule, far too high. The methods' agreement is therefore also counted without it."}], "members": [{"member": "at two bonded surface atoms (bare Si and bare Si)", "r²SCAN+rVV10": -0.21, "CCSD(T) on a cluster": -0.11, "HSE06-D3(BJ)": -0.37, "rev-vdW-DF2": -0.13, "RPBE": 0.47, "ωB97M-V on a cluster": -0.16}, {"member": "at two top atoms that face each other across a trough (bare Si and bare Si)", "note": "Its own record lists a doubt.", "r²SCAN+rVV10": -0.11, "HSE06-D3(BJ)": -0.32, "rev-vdW-DF2": -0.23, "RPBE": 0.45}], "agreement": {"margin": 0.03, "all methods but CCSD(T) on a cluster and RPBE and ωB97M-V on a cluster": {"on_each_member's_sign": {"agree": 2, "disagree": 0}, "on_each_pair's_order": {"agree": 0, "disagree": 1}}, "all methods": {"on_each_member's_sign": {"agree": 0, "disagree": 2}, "on_each_pair's_order": {"agree": 0, "disagree": 1}}, "HSE06-D3(BJ) against r²SCAN+rVV10": {"on_each_member's_sign": {"agree": 2, "disagree": 0}, "on_each_pair's_order": {"agree": 1, "disagree": 0}, "mean_difference": -0.185, "mean_absolute_difference_as_percent_of_the_mean_size": 115.6, "mean_absolute_difference_in_changes_between_members_as_percent_of_their_mean_size": 50.0}, "rev-vdW-DF2 against r²SCAN+rVV10": {"on_each_member's_sign": {"agree": 2, "disagree": 0}, "on_each_pair's_order": {"agree": 0, "disagree": 1}, "mean_difference": -0.02, "mean_absolute_difference_as_percent_of_the_mean_size": 62.5, "mean_absolute_difference_in_changes_between_members_as_percent_of_their_mean_size": 200.0}, "RPBE against r²SCAN+rVV10": {"on_each_member's_sign": {"agree": 0, "disagree": 2}, "on_each_pair's_order": {"agree": 0, "disagree": 0, "too_close_to_tell": 1}, "mean_difference": 0.62, "mean_absolute_difference_as_percent_of_the_mean_size": 387.5, "mean_absolute_difference_in_changes_between_members_as_percent_of_their_mean_size": 120.0}}}, {"quantity": "the adsorption energy, in eV", "methods_and_checks": [{"for": ["at two bonded surface atoms (bare Si and bare Si)"], "about": "Plane-wave PAW DFT on slabs in the DFT code, with no zero-point terms. A learned potential proposed the structures, r²SCAN+rVV10 converged them, and any other method is a single point on those. This sort of step missed our check against measurements. Against 3 measured activation energies of hydrides' and HCl's sticking on Si(001) and Ge(001), with zero-point terms added and the lowest of our mechanisms for each, r²SCAN+rVV10 was off by 0.33 eV on average (98% of their mean size), and too low in each. On the same structures the error was 0.26 eV (77%) in HSE06-D3(BJ), 0.21 eV (62%) in rev-vdW-DF2, 0.19 eV (57%) in RPBE. An apparent activation energy of sticking is only a rough measure of the saddle's energy from the gas. RPBE has no dispersion term, so can put a state that dispersion binds, as it does a large adsorbed molecule, far too high. The methods' agreement is therefore also counted without it. A value “on a cluster” is a hybrid's on the slab, corrected to the named method on a cluster that is cut from it, and so isn't independent of that hybrid's."}, {"for": ["at two top atoms that face each other across a trough (bare Si and bare Si)"], "about": "Plane-wave PAW DFT on slabs in the DFT code, with no zero-point terms. A learned potential proposed the structures, r²SCAN+rVV10 converged them, and any other method is a single point on those. This sort of step missed our check against measurements. Against 3 measured activation energies of hydrides' and HCl's sticking on Si(001) and Ge(001), with zero-point terms added and the lowest of our mechanisms for each, r²SCAN+rVV10 was off by 0.33 eV on average (98% of their mean size), and too low in each. On the same structures the error was 0.26 eV (77%) in HSE06-D3(BJ), 0.21 eV (62%) in rev-vdW-DF2, 0.19 eV (57%) in RPBE. An apparent activation energy of sticking is only a rough measure of the saddle's energy from the gas. RPBE has no dispersion term, so can put a state that dispersion binds, as it does a large adsorbed molecule, far too high. The methods' agreement is therefore also counted without it."}], "members": [{"member": "at two bonded surface atoms (bare Si and bare Si)", "r²SCAN+rVV10": -0.51, "CCSD(T) on a cluster": -0.51, "HSE06-D3(BJ)": -0.65, "rev-vdW-DF2": -0.48, "RPBE": 0.19, "ωB97M-V on a cluster": -0.57}, {"member": "at two top atoms that face each other across a trough (bare Si and bare Si)", "note": "Its own record lists a doubt.", "r²SCAN+rVV10": -0.26, "HSE06-D3(BJ)": -0.42, "rev-vdW-DF2": -0.28, "RPBE": 0.17}], "agreement": {"margin": 0.03, "all methods but CCSD(T) on a cluster and RPBE and ωB97M-V on a cluster": {"on_each_member's_sign": {"agree": 2, "disagree": 0}, "on_each_pair's_order": {"agree": 1, "disagree": 0}}, "all methods": {"on_each_member's_sign": {"agree": 0, "disagree": 2}, "on_each_pair's_order": {"agree": 0, "disagree": 0, "too_close_to_tell": 1}}, "HSE06-D3(BJ) against r²SCAN+rVV10": {"on_each_member's_sign": {"agree": 2, "disagree": 0}, "on_each_pair's_order": {"agree": 1, "disagree": 0}, "mean_difference": -0.15, "mean_absolute_difference_as_percent_of_the_mean_size": 39.0, "mean_absolute_difference_in_changes_between_members_as_percent_of_their_mean_size": 8.0}, "rev-vdW-DF2 against r²SCAN+rVV10": {"on_each_member's_sign": {"agree": 2, "disagree": 0}, "on_each_pair's_order": {"agree": 1, "disagree": 0}, "mean_difference": 0.005, "mean_absolute_difference_as_percent_of_the_mean_size": 6.5, "mean_absolute_difference_in_changes_between_members_as_percent_of_their_mean_size": 20.0}, "RPBE against r²SCAN+rVV10": {"on_each_member's_sign": {"agree": 0, "disagree": 2}, "on_each_pair's_order": {"agree": 0, "disagree": 0, "too_close_to_tell": 1}, "mean_difference": 0.565, "mean_absolute_difference_as_percent_of_the_mean_size": 146.8, "mean_absolute_difference_in_changes_between_members_as_percent_of_their_mean_size": 108.0}}}, {"quantity": "the reaction energy, in eV", "methods_and_checks": [{"for": ["at two bonded surface atoms (bare Si and bare Si)"], "about": "Plane-wave PAW DFT on slabs in the DFT code, with no zero-point terms. A learned potential proposed the structures, r²SCAN+rVV10 converged them, and any other method is a single point on those. This sort of step missed our check against measurements. Against 3 measured activation energies of hydrides' and HCl's sticking on Si(001) and Ge(001), with zero-point terms added and the lowest of our mechanisms for each, r²SCAN+rVV10 was off by 0.33 eV on average (98% of their mean size), and too low in each. On the same structures the error was 0.26 eV (77%) in HSE06-D3(BJ), 0.21 eV (62%) in rev-vdW-DF2, 0.19 eV (57%) in RPBE. An apparent activation energy of sticking is only a rough measure of the saddle's energy from the gas. RPBE has no dispersion term, so can put a state that dispersion binds, as it does a large adsorbed molecule, far too high. The methods' agreement is therefore also counted without it. A value “on a cluster” is a hybrid's on the slab, corrected to the named method on a cluster that is cut from it, and so isn't independent of that hybrid's."}, {"for": ["at two top atoms that face each other across a trough (bare Si and bare Si)"], "about": "Plane-wave PAW DFT on slabs in the DFT code, with no zero-point terms. A learned potential proposed the structures, r²SCAN+rVV10 converged them, and any other method is a single point on those. This sort of step missed our check against measurements. Against 3 measured activation energies of hydrides' and HCl's sticking on Si(001) and Ge(001), with zero-point terms added and the lowest of our mechanisms for each, r²SCAN+rVV10 was off by 0.33 eV on average (98% of their mean size), and too low in each. On the same structures the error was 0.26 eV (77%) in HSE06-D3(BJ), 0.21 eV (62%) in rev-vdW-DF2, 0.19 eV (57%) in RPBE. An apparent activation energy of sticking is only a rough measure of the saddle's energy from the gas. RPBE has no dispersion term, so can put a state that dispersion binds, as it does a large adsorbed molecule, far too high. The methods' agreement is therefore also counted without it."}], "members": [{"member": "at two bonded surface atoms (bare Si and bare Si)", "r²SCAN+rVV10": -2.51, "HSE06-D3(BJ)": -2.64, "rev-vdW-DF2": -2.29, "RPBE": -1.68}, {"member": "at two top atoms that face each other across a trough (bare Si and bare Si)", "note": "Its own record lists a doubt.", "r²SCAN+rVV10": -2.46, "HSE06-D3(BJ)": -2.67, "rev-vdW-DF2": -2.45, "RPBE": -1.77}], "agreement": {"margin": 0.03, "all methods but RPBE": {"on_each_member's_sign": {"agree": 2, "disagree": 0}, "on_each_pair's_order": {"agree": 0, "disagree": 1}}, "all methods": {"on_each_member's_sign": {"agree": 2, "disagree": 0}, "on_each_pair's_order": {"agree": 0, "disagree": 1}}, "HSE06-D3(BJ) against r²SCAN+rVV10": {"on_each_member's_sign": {"agree": 2, "disagree": 0}, "on_each_pair's_order": {"agree": 0, "disagree": 0, "too_close_to_tell": 1}, "mean_difference": -0.17, "mean_absolute_difference_as_percent_of_the_mean_size": 6.8, "mean_absolute_difference_in_changes_between_members_as_percent_of_their_mean_size": 160.0}, "rev-vdW-DF2 against r²SCAN+rVV10": {"on_each_member's_sign": {"agree": 2, "disagree": 0}, "on_each_pair's_order": {"agree": 0, "disagree": 1}, "mean_difference": 0.115, "mean_absolute_difference_as_percent_of_the_mean_size": 4.6, "mean_absolute_difference_in_changes_between_members_as_percent_of_their_mean_size": 420.0}, "RPBE against r²SCAN+rVV10": {"on_each_member's_sign": {"agree": 2, "disagree": 0}, "on_each_pair's_order": {"agree": 0, "disagree": 1}, "mean_difference": 0.76, "mean_absolute_difference_as_percent_of_the_mean_size": 30.6, "mean_absolute_difference_in_changes_between_members_as_percent_of_their_mean_size": 280.0}}}]}